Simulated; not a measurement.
{"formula": "Ti3InN", "space_group": "Cmmm", "property": "relaxed structure and formation energy", "method": {"name": "r²SCAN", "program": "dft", "known_error": "On compounds other than oxides and halides in our tests, it missed measured formation enthalpies by 0.06 eV per atom and volumes by 1.6% on average. Its competing phases and elements may have used one too. Put on one zero, their energies agreed within 0.13 meV per atom in nine of ten, but about one magnetic run in fifty ended in another state."}, "notes": ["A learned potential took the relaxation's first steps, and DFT finished it. No distortion of lower symmetry was looked for, except any that an order of spins or orbitals brings, so the crystal may be unstable against one.", "The hull is built from a list of measured and predicted phases of these elements, in the same method. Most of those were relaxed by a learned potential and then loosely by DFT, which in a few left the potential's cell as it was.", "In our tests the cohesive energies of 22 transition metals missed by 0.4 eV per atom on average, and a compound carries its elements' errors in proportion.", "The states at the Fermi level are averaged over about 0.1 eV.", "A label such as Ti1 counts that element's sites, in the structure's order.", "The formation energy is relative to ω-Ti (lower in r²SCAN than its usual form), tetragonal In and N₂ molecules."], "caution": "Some of these results are doubtful; see the notes after them.", "values": {"formation_energy_eV_per_atom": -0.968, "energy_above_hull_meV_per_atom": 37, "cohesive_energy_eV_per_atom": 5.22, "band_gap_eV": 0.0, "states_at_fermi_level_per_eV_per_atom": 0.66, "unenhanced_sommerfeld_coefficient_mJ_per_K2_per_mol_of_atoms": 1.56, "density_g_per_cm3": 5.93, "volume_Å3_per_atom": 15.27, "magnetic_order": "ferromagnetic", "kind_of_order_is_decided_in_this_method": false, "net_moment_μB_per_formula_unit": 0.33, "dimensions_of_bonding": 3, "is_polar": false, "nearest_neighbours_Å": {"Ti–N": 2.04, "Ti–In": 2.87}, "neighbours": {"Ti1": "2 N at 2.14 Å (162° apart), 10 Ti (4 at 2.88, 4 at 3.03 and 2 at 3.09 Å) and 3 In (2 at 3.01 and 1 at 3.26 Å)", "Ti2": "2 N at 2.04 Å (98° apart), 8 Ti at 2.67 to 3.25 Å and 3 In (2 at 2.87 and 1 at 2.92 Å)", "In1": "10 Ti (8 at 2.87 and 2 at 3.26 Å) and 2 In at 3.09 Å", "In2": "8 Ti (4 at 2.92 and 4 at 3.01 Å) and 2 In at 3.09 Å", "N": "6 Ti (4 at 2.04 and 2 at 2.14 Å) [NTi₆ octahedron, angles 82 to 98°]"}, "lowest_mixture_of_other_formulas": [{"formula": "Ti6In2N", "space_group": "P-3m1", "share_of_atoms": 0.45, "formation_energy_eV_per_atom": -0.662, "structure_is_by_analogy": true}, {"formula": "Ti2InN", "space_group": "P6_3/mmc", "share_of_atoms": 0.4, "formation_energy_eV_per_atom": -1.21, "structure_is_from": "the Materials Project"}, {"formula": "Ti2N", "space_group": "P4_2/mnm", "share_of_atoms": 0.15, "formation_energy_eV_per_atom": -1.458, "structure_is_from": "the Materials Project"}], "energy_above_that_mixture_meV_per_atom": 33}, "measured": ["Measured on Ti3InN (cubic, Pm-3m): density 6.15 g/cm³ (X-ray density)."], "structure": {"cell": {"a": 8.454, "b": 11.688, "c": 3.09}, "sites": [["Ti", "4i", 0, 0.2788, 0], ["Ti", "8q", 0.2129, 0.139, 0.5], ["In", "2a", 0, 0, 0], ["In", "2c", 0.5, 0, 0.5], ["N", "4e", 0.25, 0.25, 0]], "relaxed_in": "r²SCAN", "before_relaxation": {"source": "a calculated one from the Alexandria database", "space_group": "Cmmm", "cell": {"a": 8.477, "b": 11.787, "c": 3.105}, "sites": [["Ti", "4i", 0, 0.2785, 0], ["Ti", "8q", 0.2126, 0.1394, 0.5], ["In", "2a", 0, 0, 0], ["In", "2c", 0.5, 0, 0.5], ["N", "4e", 0.25, 0.25, 0]]}}, "notes_on_the_results": {"notes": ["Its moments are too faint for the states to be ranked, so the kind of order isn't decided.", "The crystal lies 37 meV per atom above another structure of this formula, one from OQMD in space group Cmcm. That structure has a formation energy of −1.004 eV per atom and 15.0 Å³ per atom, and is listed with 10 atoms in its primitive cell. On its own mesh of k-points, that structure's gap is zero in r²SCAN.", "Another structure of this formula, one from the Materials Project in space group Pm-3m, lies 3 meV per atom below the crystal, which counts as a tie, and its volume is about 4% smaller.", "DFT often gives a metal weak moments that the real one lacks, so this one's may not be real."]}, "run_times": {"relaxation_and_ground_state": ["The learned potential PET-MAD, first guess at the structure, which DFT may not use (10 atoms): 15 s on 4 vCPUs (Intel Xeon).", "r²SCAN single point, 8 runs (10 atoms): from 8 s (192 k-points, light settings) to 30 s (192 k-points, spin-polarised, light settings) on 4 vCPUs (AMD EPYC), summing to 2.9 min.", "r²SCAN single point, 3 runs (spin-polarised): from 12 s (20 atoms, 96 k-points, light settings) to 15 s (10 atoms, 576 k-points) on 16 vCPUs (AMD EPYC), summing to 41 s.", "r²SCAN relaxation (10 atoms, 240 k-points, spin-polarised, 7 steps): 28 s on 16 vCPUs (AMD EPYC).", "r²SCAN single point with band energies (10 atoms, 576 k-points, bands at 250 k-points, spin-polarised): 30 s on 16 vCPUs (AMD EPYC).", "Together these used 39 vCPU-minutes."]}}